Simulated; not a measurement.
{"series": "Crystals in P-62m with 1+2 Pt, 3 Sn and 3 X in the primitive cell: Hall coefficients", "what_changes": "the element X, and at times its site or the structure's type", "about": "These values are gathered from the members' own records, and the series may have further members that aren't given here. A pair of members is compared in the methods that have both. The methods disagree on it if two put it in opposite orders, each by more than any stated margin, and it's otherwise too close to tell if one is within that margin. Signs are counted likewise. A percentage is null where the mean size is within the margin. Agreement between methods doesn't show that they're right.", "quantities": [{"quantity": "the mean weak-field Hall coefficient at 295 K, for equal mean free paths, in 1e-10 m³/C", "methods_and_checks": ["Plane-wave PAW DFT, on perfect crystals at zero pressure, some of which may really be disordered, or stable only at another pressure or temperature. The main method is r²SCAN. Every method takes the main one's 0 K lattice. The transport is semiclassical, and the scattering isn't calculated: all states are assumed to have equal paths. The mean is a third of the Hall tensor's trace, and is negative for electrons. Our Hall coefficients missed their lab check, which was fixed beforehand for equal paths. In 15 nonmagnetic compounds at room temperature, two of them silicides and none an aluminide, the main method's differed from the measured ones by a median 59%, with one sign wrong, and 5 of 14 elements' signs were wrong too. For equal times the compounds' differed by 57%, with no sign wrong. With the phonons' own scattering they differed by 39%, with no sign wrong, in the 14 that gave a value. Most of the measurements are of films or were read off figures, and three doubtful ones were left out. Other studies of three of our worst misses, which we looked for only afterwards, differ from those used by up to tenfold and lie nearer to ours, so these figures may overstate our errors up to twofold."], "members": [{"member": "LaPtSn (P-62m)", "note": "The mean Hall coefficient's sign depends on the scattering: r²SCAN's for equal paths is the opposite of that for equal times, and so may be wrong. In r²SCAN its ρλ differs 2.9-fold between directions, so a polycrystal's Hall coefficient can lie far from this mean.", "r²SCAN": -9.5, "PBEsol": -7.59, "LAK": -9.39, "HSE06": -3.59, "r²SCAN with spin–orbit coupling": -6.79}, {"member": "LuPtSn (P-62m)", "note": "In HSE06 the program warned of a possible lower state, with a gap or unpaired spins, though true metals can get that warning too. None was searched for. In r²SCAN its ρλ differs 3.4-fold between directions, so a polycrystal's Hall coefficient can lie far from this mean.", "r²SCAN": 11.7, "PBEsol": 10.6, "LAK": 12.3, "HSE06": 12.4, "r²SCAN with spin–orbit coupling": 12.6}], "agreement": {"margin": 0.05, "all methods": {"on_each_member's_sign": {"agree": 2, "disagree": 0}, "on_each_pair's_order": {"agree": 1, "disagree": 0}}, "PBEsol against r²SCAN": {"on_each_member's_sign": {"agree": 2, "disagree": 0}, "on_each_pair's_order": {"agree": 1, "disagree": 0}, "mean_difference": 0.405, "mean_absolute_difference_as_percent_of_the_mean_size": 14.2, "mean_absolute_difference_in_changes_between_members_as_percent_of_their_mean_size": 14.2}, "LAK against r²SCAN": {"on_each_member's_sign": {"agree": 2, "disagree": 0}, "on_each_pair's_order": {"agree": 1, "disagree": 0}, "mean_difference": 0.355, "mean_absolute_difference_as_percent_of_the_mean_size": 3.3, "mean_absolute_difference_in_changes_between_members_as_percent_of_their_mean_size": 2.3}, "HSE06 against r²SCAN": {"on_each_member's_sign": {"agree": 2, "disagree": 0}, "on_each_pair's_order": {"agree": 1, "disagree": 0}, "mean_difference": 3.31, "mean_absolute_difference_as_percent_of_the_mean_size": 31.2, "mean_absolute_difference_in_changes_between_members_as_percent_of_their_mean_size": 24.6}, "r²SCAN with spin–orbit coupling against r²SCAN": {"on_each_member's_sign": {"agree": 2, "disagree": 0}, "on_each_pair's_order": {"agree": 1, "disagree": 0}, "mean_difference": 1.81, "mean_absolute_difference_as_percent_of_the_mean_size": 17.0, "mean_absolute_difference_in_changes_between_members_as_percent_of_their_mean_size": 8.5}}}, {"quantity": "the mean weak-field Hall coefficient at 295 K, for equal relaxation times, in 1e-10 m³/C", "methods_and_checks": ["Plane-wave PAW DFT, on perfect crystals at zero pressure, some of which may really be disordered, or stable only at another pressure or temperature. The main method is r²SCAN. Every method takes the main one's 0 K lattice. The transport is semiclassical, and the scattering isn't calculated: all states are assumed to have equal times. The mean is a third of the Hall tensor's trace, and is negative for electrons. Our Hall coefficients missed their lab check, which was fixed beforehand for equal paths. In 15 nonmagnetic compounds at room temperature, two of them silicides and none an aluminide, the main method's differed from the measured ones by a median 59%, with one sign wrong, and 5 of 14 elements' signs were wrong too. For equal times the compounds' differed by 57%, with no sign wrong. With the phonons' own scattering they differed by 39%, with no sign wrong, in the 14 that gave a value. Most of the measurements are of films or were read off figures, and three doubtful ones were left out. Other studies of three of our worst misses, which we looked for only afterwards, differ from those used by up to tenfold and lie nearer to ours, so these figures may overstate our errors up to twofold."], "members": [{"member": "LaPtSn (P-62m)", "note": "The mean Hall coefficient's sign depends on the scattering: r²SCAN's for equal paths is the opposite of that for equal times, and so may be wrong. In r²SCAN its ρλ differs 2.9-fold between directions, so a polycrystal's Hall coefficient can lie far from this mean.", "r²SCAN": 2.81, "PBEsol": 2.89, "LAK": 1.38, "HSE06": 1.42, "r²SCAN with spin–orbit coupling": -2.08}, {"member": "LuPtSn (P-62m)", "note": "In HSE06 the program warned of a possible lower state, with a gap or unpaired spins, though true metals can get that warning too. None was searched for. In r²SCAN its ρλ differs 3.4-fold between directions, so a polycrystal's Hall coefficient can lie far from this mean.", "r²SCAN": 15.0, "PBEsol": 13.6, "LAK": 15.6, "HSE06": 15.4, "r²SCAN with spin–orbit coupling": 15.6}], "agreement": {"margin": 0.05, "all methods": {"on_each_member's_sign": {"agree": 1, "disagree": 1}, "on_each_pair's_order": {"agree": 1, "disagree": 0}}, "PBEsol against r²SCAN": {"on_each_member's_sign": {"agree": 2, "disagree": 0}, "on_each_pair's_order": {"agree": 1, "disagree": 0}, "mean_difference": -0.66, "mean_absolute_difference_as_percent_of_the_mean_size": 8.3, "mean_absolute_difference_in_changes_between_members_as_percent_of_their_mean_size": 12.1}, "LAK against r²SCAN": {"on_each_member's_sign": {"agree": 2, "disagree": 0}, "on_each_pair's_order": {"agree": 1, "disagree": 0}, "mean_difference": -0.415, "mean_absolute_difference_as_percent_of_the_mean_size": 11.4, "mean_absolute_difference_in_changes_between_members_as_percent_of_their_mean_size": 16.7}, "HSE06 against r²SCAN": {"on_each_member's_sign": {"agree": 2, "disagree": 0}, "on_each_pair's_order": {"agree": 1, "disagree": 0}, "mean_difference": -0.495, "mean_absolute_difference_as_percent_of_the_mean_size": 10.1, "mean_absolute_difference_in_changes_between_members_as_percent_of_their_mean_size": 14.7}, "r²SCAN with spin–orbit coupling against r²SCAN": {"on_each_member's_sign": {"agree": 1, "disagree": 1}, "on_each_pair's_order": {"agree": 1, "disagree": 0}, "mean_difference": -2.15, "mean_absolute_difference_as_percent_of_the_mean_size": 30.8, "mean_absolute_difference_in_changes_between_members_as_percent_of_their_mean_size": 45.0}}}, {"quantity": "the transverse magnetoresistance at 295 K, in 10 T and for a path of 10 nm, in %", "methods_and_checks": ["Plane-wave PAW DFT, on perfect crystals at zero pressure, some of which may really be disordered, or stable only at another pressure or temperature. The main method is r²SCAN. Every method takes the main one's 0 K lattice. The transport is semiclassical, and the scattering isn't calculated: all states are assumed to have equal paths. It's a mean over three axes at right angles, and has no lab check."], "members": [{"member": "LaPtSn (P-62m)", "r²SCAN": 1.2, "PBEsol": 1.2, "LAK": 1.2, "HSE06": 1.0, "r²SCAN with spin–orbit coupling": 1.2}, {"member": "LuPtSn (P-62m)", "note": "In HSE06 the program warned of a possible lower state, with a gap or unpaired spins, though true metals can get that warning too. None was searched for.", "r²SCAN": 0.33, "PBEsol": 0.41, "LAK": 0.3, "HSE06": 0.32, "r²SCAN with spin–orbit coupling": 0.43}], "agreement": {"margin": 0.01, "all methods": {"on_each_member's_sign": {"agree": 2, "disagree": 0}, "on_each_pair's_order": {"agree": 1, "disagree": 0}}, "PBEsol against r²SCAN": {"on_each_member's_sign": {"agree": 2, "disagree": 0}, "on_each_pair's_order": {"agree": 1, "disagree": 0}, "mean_difference": 0.04, "mean_absolute_difference_as_percent_of_the_mean_size": 5.2, "mean_absolute_difference_in_changes_between_members_as_percent_of_their_mean_size": 9.2}, "LAK against r²SCAN": {"on_each_member's_sign": {"agree": 2, "disagree": 0}, "on_each_pair's_order": {"agree": 1, "disagree": 0}, "mean_difference": -0.015, "mean_absolute_difference_as_percent_of_the_mean_size": 2.0, "mean_absolute_difference_in_changes_between_members_as_percent_of_their_mean_size": 3.4}, "HSE06 against r²SCAN": {"on_each_member's_sign": {"agree": 2, "disagree": 0}, "on_each_pair's_order": {"agree": 1, "disagree": 0}, "mean_difference": -0.105, "mean_absolute_difference_as_percent_of_the_mean_size": 13.7, "mean_absolute_difference_in_changes_between_members_as_percent_of_their_mean_size": 21.8}, "r²SCAN with spin–orbit coupling against r²SCAN": {"on_each_member's_sign": {"agree": 2, "disagree": 0}, "on_each_pair's_order": {"agree": 1, "disagree": 0}, "mean_difference": 0.05, "mean_absolute_difference_as_percent_of_the_mean_size": 6.5, "mean_absolute_difference_in_changes_between_members_as_percent_of_their_mean_size": 11.5}}}]}